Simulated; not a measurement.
{"formula": "Cu3PS4", "space_group": "Pmn2_1", "property": "relaxed structure and ground state", "method": {"name": "LDA", "program": "dft", "in_general": "The crystal is relaxed with density functional theory in a plane-wave PAW code, using LDA, the local density approximation, with spin. DFT starts from a learned potential's guess (PET-MAD or PET-OMat) where that lies near the starting structure, and from the starting structure too where the guess goes far. A few collinear magnetic orders are tried wherever a moment survives, and the relaxation keeps the starting symmetry unless such an order lowers it. All this is at 0 K, for perfectly ordered crystals, without zero-point energy, spin–orbit coupling, a Hubbard U or long-range dispersion forces.", "caveats": ["Its PAW files were made for PBE, and in tests two programs' LDA formation energies typically differed by 0.01 eV per atom, and by 0.02 in oxides."]}, "values": {"volume_Å3_per_atom": 16.23, "density_g_per_cm3": 4.47, "formation_energy_eV_per_atom": -0.36, "band_gap_eV": 1.06, "least_direct_gap_eV": 1.13, "magnetic_order": "none"}, "structure": {"cell": {"a": 7.087, "b": 6.176, "c": 5.932}, "sites": [["Cu", "2a", 0, 0.1529, 0], ["Cu", "4b", 0.2472, 0.3254, 0.4924], ["P", "2a", 0, 0.8266, 0.5023], ["S", "2a", 0, 0.1415, 0.6249], ["S", "2a", 0, 0.8225, 0.1518], ["S", "4b", 0.2412, 0.6661, 0.6195]], "relaxed_in": "LDA", "starting_structure": "a measured one from the Crystallography Open Database", "before_relaxation": {"space_group": "Pmn2_1", "cell": {"a": 7.282, "b": 6.339, "c": 6.075}, "sites": [["Cu", "2a", 0, 0.1475, 0], ["Cu", "4b", 0.2456, 0.3216, 0.489], ["P", "2a", 0, 0.8234, 0.5016], ["S", "2a", 0, 0.1281, 0.6193], ["S", "2a", 0, 0.8175, 0.1601], ["S", "4b", 0.233, 0.668, 0.6119]]}}, "measured": ["Measured at an unlisted temperature: a = 7.282 Å, b = 6.339 Å and c = 6.075 Å (Zeitschrift für Kristallographie 217, 51, 2002; COD 8104123). The relaxed volume is 7.4% smaller. In the measured cell, the relaxed fractional coordinates put every atom within 0.09 Å of its measured place."], "notes_on_the_results": {"notes": ["Relaxed Cu₃PS₄: space group Pmn2_1, 16 atoms in the primitive cell, 16.23 Å³ per atom, 4.47 g/cm³", "Neighbours: Cu1 has 4 S (2 at 2.23 and 2 at 2.26 Å) [CuS₄ tetrahedron]. Cu2 has 4 S at 2.21 to 2.24 Å [CuS₄ tetrahedron, angles 105 to 114°]. P has 4 S (2 at 2.08 and 2 at 2.09 Å). S1 has 1 P at 2.08 Å and 3 Cu at 2.23 Å. S2 has 1 P at 2.08 Å and 3 Cu (2 at 2.22 and 1 at 2.23 Å). S3 has 1 P at 2.09 Å and 3 Cu (1 at 2.21, 1 at 2.24 and 1 at 2.26 Å). The shortest Cu–Cu distance is 3.46 Å.", "Formation energy: −0.360 eV per atom, from fcc Cu (space group Fm-3m), black P (space group Cmce; measured enthalpies usually start from red P or else from white P, which lies higher) and orthorhombic S₈ (space group Fddd).", "Magnetism: no moments survive from a start with parallel spins.", "Band gap (LDA): 1.06 eV, indirect, from Γ to a point near k = (0, 0, 0.4). The least direct gap is 1.13 eV, at Γ. Here k is in the reciprocal axes of the conventional cell."]}, "run_times": {"this_calculation": ["LDA single point, 2 runs (16 atoms): 31 s (150 k-points) and 35 s (36 k-points, spin-polarised) on 4 vCPUs (Intel Xeon).", "LDA relaxation (16 atoms, 36 k-points, 5 steps): 23 s on 4 vCPUs (Intel Xeon).", "LDA single point with band energies, 2 runs (16 atoms, 36 k-points): 25 s (bands at 33 k-points) and 39 s (bands at 72 k-points) on 4 vCPUs (Intel Xeon).", "Together these used 10 vCPU-minutes."]}}